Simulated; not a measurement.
{"formula": "TlBaSCl", "space_group": "R3m", "property": "band gap", "method": {"name": "HSE06, without phonons or spin–orbit coupling, but for the values that name the coupling", "program": "dft", "known_error": "In our tests on 150 semiconductors to which it gave 1 to 4 eV, HSE06 missed the measured gap by 0.3 eV on average, and was up to about 1 eV too narrow in ionic ones."}, "notes": ["The change that spin–orbit coupling makes to the gap is from HSE06 made self-consistent with it.", "In our tests on five halides of Tl or Pb, HSE06's gap with the coupling was 0.4 to 1.0 eV narrower than the measured one.", "Coordinates of k are in the reciprocal axes of the conventional cell."], "values": {"band_gap_eV": 3.44, "gap_type": "direct", "valence_top_at": "zone-boundary point k = (0, 0, 1.5)", "conduction_bottom_at": "zone-boundary point k = (0, 0, 1.5)", "least_direct_gap_eV": 3.44, "band_gap_with_spin_orbit_eV": 3.3, "least_direct_gap_with_spin_orbit_eV": 3.3}, "structure": {"cell": {"a": 4.478, "c": 23.009}, "sites": [["Tl", "3a", 0, 0, 0], ["Ba", "3a", 0, 0, 0.1861], ["S", "3a", 0, 0, 0.5933], ["Cl", "3a", 0, 0, 0.7784]], "relaxed_in": "r²SCAN+rVV10", "starting_structure": "a calculated one from the Alexandria database"}, "ground_state": {"method": "r²SCAN+rVV10", "program": "dft", "energy_above_hull_meV_per_atom": 80, "band_gap_eV": 3.01, "band_gap_with_spin_orbit_eV": 2.86, "magnetic_order": "none"}, "run_times": {"this_property": ["HSE06 single point with band energies (4 atoms, 49 k-points, bands at 3 k-points): 13 s on 16 vCPUs (Intel Xeon).", "HSE06 single point (4 atoms, 32 k-points): 6 s on 16 vCPUs (Intel Xeon).", "HSE06+SOC single point (4 atoms, 32 k-points): 30 s on 16 vCPUs (Intel Xeon).", "Together these used 13 vCPU-minutes."]}}